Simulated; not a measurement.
{"formula": "CoNiZn4", "space_group": "Cmmm", "property": "magnetic moments under pressure", "method": {"name": "r²SCAN, from cells of slightly less and more volume with the shape and atoms relaxed, at 0 K", "program": "dft", "known_error": "In our tests of r²SCAN on three strongly magnetic metals, the net moment's fall with pressure was within 12% of the measured one in two of them, but three times too small in YFe₂, and in 29 crystals whose d ln m/d ln V was 1 or more, another meta-GGA found no magnetic order in half, and typically differed by a factor of two in the rest."}, "notes": ["The remaining notes are on the crystal's structure and ground state.", "r²SCAN puts the magnetic metals Cr, Fe and Co too low in energy beside many of their compounds, so one that has been made can seem unstable, most of all where that element is among its competing phases."], "caution": "The crystal's structure or ground state is in some doubt; see the notes after the results.", "values": {"log_moment_slope_with_log_volume": null, "hydrostatic_bulk_modulus_GPa": null}, "structure": {"cell": {"a": 5.177, "b": 8.217, "c": 4.113}, "sites": [["Co", "2a", 0, 0, 0], ["Ni", "2b", 0.5, 0, 0], ["Zn", "4e", 0.25, 0.25, 0], ["Zn", "4h", 0.2484, 0, 0.5]], "relaxed_in": "r²SCAN", "starting_structure": "a calculated one from the Alexandria database"}, "ground_state": {"method": "r²SCAN", "program": "dft", "energy_above_hull_meV_per_atom": 101, "magnetic_order": "antiferromagnetic", "kind_of_order_is_decided_in_this_method": false}, "notes_on_the_results": {"notes": ["Under pressure the cell's shape doesn't follow smoothly, so the numbers that follow may be far off, and don't count as results. With 2% less and more volume (steps of 0.02 in ln V), and the shape and atoms relaxed, in the same magnetic order, the pressure changes by +1.17 and −2.09 GPa, which is a bulk modulus of 81.5 GPa. Each 1% of volume changes a by −0.16%, b by 0.47% and c by 0.68%. The moments are lost when squeezed, so no slope is given. From the squeezed cell to the stretched one, the integral of the spin density's size is 0.013, 0.195 and 0.225 μB per atom.", "The remaining notes are on the crystal's structure and ground state.", "The magnetic order is undecided, since the lowest states are too close to rank with confidence. Only some starts reach its moments, and DFT often gives such a metal moments that the real one lacks, so this one's may not be real."]}, "run_times": {"this_property": ["r²SCAN relaxation in a fixed cell, 11 runs (12 atoms, 480 k-points, spin-polarised): from 57 s (1 step) to 5.3 min (3 steps) on 16 vCPUs (Intel Xeon), summing to 27 min."]}}